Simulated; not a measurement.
{"formula": "NaAgPbF6", "space_group": "P4_2nm", "property": "electric field gradients and quadrupole couplings", "method": {"name": "r²SCAN", "program": "dft", "known_error": "In our tests on 74 crystals, 83 quadrupole couplings of various elements lay typically 10% from the measured ones, and within 25% four times in five, though small ones can be far off."}, "notes": ["The gradients are for atoms at rest. Vzz is the tensor's principal value of largest size. A coupling is the size of eQVzz/h, for the isotope's tabulated quadrupole moment Q (Stone, IAEA, INDC(NDS)-0833, 2021). A site's number counts its element's sites in the structure's order.", "Spin–orbit coupling is left out, which can move the gradients at and beside Pb. In our tests it moved some heavy elements' by next to nothing, and Bi's in Bi₂Se₃ by over half.", "We haven't compared a gradient at Pb with measurement, so the known error doesn't cover it.", "The remaining notes are on the crystal's structure and ground state.", "r²SCAN puts Cu's and Ag's filled d levels too high, so such a compound's gap is typically 1 to 2 eV too narrow, and can close."], "caution": "Some of these results are doubtful; see the notes after them.", "structure": {"cell": {"a": 5.215, "c": 10.57}, "sites": [["Na", "2a", 0, 0, 0], ["Ag", "2a", 0, 0, 0.3304], ["Pb", "2a", 0, 0, 0.6643], ["F", "4c", 0.1836, 0.1836, 0.8156], ["F", "4c", 0.1945, 0.1945, 0.5208], ["F", "4c", 0.2171, 0.2171, 0.1584]], "relaxed_in": "r²SCAN", "starting_structure": "a calculated one from the Alexandria database"}, "values": {"sites": {"Na": {"Vzz_1e21_V_per_m2": 0.46, "asymmetry": 0.9, "Vzz_axis": "at right angles to c", "isotope": "23Na", "quadrupole_coupling_size_MHz": 1.15, "highest_NQR_line_MHz": 0.645}, "Ag": {"Vzz_1e21_V_per_m2": 2.33, "asymmetry": 0.54}, "Pb": {"Vzz_1e21_V_per_m2": 7.55, "asymmetry": 0.7}, "F1": {"Vzz_1e21_V_per_m2": 13.5, "asymmetry": 0.24}, "F2": {"Vzz_1e21_V_per_m2": 12.5, "asymmetry": 0.36}, "F3": {"Vzz_1e21_V_per_m2": 13.8, "asymmetry": 0.22}}}, "ground_state": {"method": "r²SCAN", "program": "dft", "energy_above_hull_meV_per_atom": 20, "magnetic_order": "none"}, "notes_on_the_results": {"notes": ["Where the asymmetry is near 1, Vzz's sign and axis say little."]}, "run_times": {"this_property": ["r²SCAN single point with electric field gradients (18 atoms, 128 k-points): 27 s on 4 vCPUs (Intel Xeon)."]}}